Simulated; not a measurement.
{"title": "Diffusion of H through V₂N, as an interstitial", "series": ["H in conducting nitrides, between the sites", "Light impurities in V₂N, between the sites"], "method": "Plane-wave PAW DFT in VASP 6.6.1, in a neutral periodic cell of the ideal crystal, of fixed size, with no spin–orbit coupling. The supercells have no spin, though PBEsol tested the guest's main structures for a moment. The learned potentials PET-MAD-S 1.6 and PET-OMat-S 1.0 proposed structures and shaped the optimiser's steps, and give none of the values. r²SCAN relaxed them with quicker settings: a coarse 2×2×2 k-mesh, a smearing of 0.2 eV, a cutoff of 400 eV, and softer PAW datasets, some with fewer semicore shells. Those also gave the guest's force constants, by central differences with the host held still. Its final energies are single points at 500 eV, with the recommended or harder datasets, on a 6×6×6 mesh in the coarse mesh's density (Harris's energy), extrapolated from a smearing of 0.1 eV to none. For those each structure was given any symmetry that it had within 0.1 Å, and stretched to those datasets' lattice, which was relaxed at 800 eV. r²SCAN+rVV10, PBEsol and RPBE gave single points at those structures on the coarse mesh, stretched to each one's own lattice (for r²SCAN+rVV10 only to first order, by the pressure), and take r²SCAN's correction for the mesh and its force constants. Each relaxed its own gases and elements.", "search": "Between them the potentials found 20 forms and tried 73 paths. r²SCAN's runs on those that could matter numbered 10 for single points, 2 for relaxations and 2 for searches for saddles. Each new saddle that converged was followed down to its ends. Twenty random cases were searched again, harder and from another seed but with the same potentials. They gave no path that was over 0.02 eV (1%) lower. The guest may push out a host atom that stays near, but the crystal has no other defect. In a real film, grain boundaries are often much faster than the lattice.", "definitions": "A migration barrier is the highest saddle of the lowest path found on which the guest can travel without end in those directions, over its lowest form. Directions are on the conventional cell's three axes. The diffusivity is a lone interstitial's, from harmonic transition-state theory for each hop found, summed over the crystal's network of them. It counts only the guest's own vibrations, and leaves out the host's, tunnelling, recrossing, expansion, melting and changes of phase. The theory fails where a barrier is under a few kT, and an error of 0.1 eV is 0.75 decades at 400 °C. The activation energy and D₀ are those of the tangent to ln D against 1/kT. The permeability is the interstitials' steady flux times a film's thickness, with 1 bar of each named gas on one side and no guest on the other. It assumes a dilute solution, surfaces in equilibrium with the gases, and that no compound of the guest forms, so under a reactive gas it's only a coefficient, to be scaled down to the guest's real activity. A relaxation volume is the defect's swelling of the crystal at a fixed shape: the rise in the cell's pressure times its volume, over the bulk modulus for an even scaling of the perfect crystal. A free crystal's can differ much where the crystal is anisotropic or its atoms shift under pressure, and a small one even in sign. The strain energy is roughly what the even swelling would release, and hasn't been taken off.", "known_errors": "The main method was set against measurements of hydrogen in compounds: 1 of its activation energies was off by 22% (0.10 eV too high). That had too few cases for a verdict. Any other quantity here is unchecked. In tests, a still finer mesh moved barriers by up to 0.04 eV (3%) in eight cases, harder datasets at 600 eV by up to 0.01 eV (1%) in six, and a self-consistent density by as much in five. The fine mesh's own correction can be 0.2 eV (about 10%), so the path that the coarse one chose may not be quite the lowest. The cell's size wasn't tested. Relaxation volumes come from the coarse mesh, and were up to 12% off for five interstitials, and probably about 20% for copper's vacancy, though one doubtful test gave 50%. A hop that seemed to lie well under the highest had only one single point, which can miss its top.", "host": {"name": "V₂N", "structure": "ε-Fe₂N type, a hexagonal metal with half its octahedral holes filled", "space_group": "P-31m (162)", "r²SCAN lattice constants, Å": [4.882, 4.882, 4.52], "r²SCAN bulk modulus, under a uniform stretch with no relaxation, GPa": 287, "supercell": "108 sites, about 11 Å or more from their images", "formation energy, eV per atom": {"r²SCAN": -1.08, "r²SCAN+rVV10": -1.13, "PBEsol": -1.12, "RPBE": -0.84}, "r²SCAN mean Bader charges, e": {"V": 0.87, "N": -1.75}}, "traps": "In r²SCAN, the N vacancy binds this guest by 0.62 eV. In r²SCAN, the V vacancy binds this guest by 0.19 eV. Such traps lower the effective diffusivity, but not the steady permeation by interstitials.", "values": {"migration barrier within the (0 0 1) plane, eV": {"static": {"r²SCAN": 0.68, "r²SCAN+rVV10": 0.7, "PBEsol": 0.73, "RPBE": 0.63}, "with zero-point energies": {"r²SCAN": 0.73, "r²SCAN+rVV10": 0.75, "PBEsol": 0.78, "RPBE": 0.69}}, "migration barrier in all three dimensions, eV": {"static": {"r²SCAN": 1.28, "r²SCAN+rVV10": 1.3, "PBEsol": 1.32, "RPBE": 1.22}, "with zero-point energies": {"r²SCAN": 1.34, "r²SCAN+rVV10": 1.36, "PBEsol": 1.38, "RPBE": 1.27}}, "agreement": "r²SCAN, r²SCAN+rVV10, PBEsol and RPBE put the lowest static barrier from 0.63 to 0.73 eV, a spread of 15% of r²SCAN's value.", "diffusivity in the fastest direction": {"direction, in r²SCAN at 400 °C": "within the (0 0 1) plane", "log₁₀ D, with D in m²/s": {"100 °C": {"r²SCAN": -16.1, "r²SCAN+rVV10": -16.3, "PBEsol": -16.7, "RPBE": -15.4}, "400 °C": {"r²SCAN": -11.7, "r²SCAN+rVV10": -11.8, "PBEsol": -12.0, "RPBE": -11.3}, "800 °C": {"r²SCAN": -9.7, "r²SCAN+rVV10": -9.8, "PBEsol": -9.9, "RPBE": -9.5}}, "activation energy at 400 °C, eV": {"r²SCAN": 0.72, "r²SCAN+rVV10": 0.74, "PBEsol": 0.77, "RPBE": 0.67}, "log₁₀ D₀ at 400 °C, with D₀ in m²/s": {"r²SCAN": -6.3, "r²SCAN+rVV10": -6.3, "PBEsol": -6.3, "RPBE": -6.3}}, "diffusivity in the slowest direction": {"direction, in r²SCAN at 400 °C": "along [0 0 1]", "log₁₀ D, with D in m²/s": {"100 °C": {"r²SCAN": -23.9, "r²SCAN+rVV10": -24.2, "PBEsol": -24.4, "RPBE": -23.0}, "400 °C": {"r²SCAN": -15.8, "r²SCAN+rVV10": -16.0, "PBEsol": -16.1, "RPBE": -15.3}, "800 °C": {"r²SCAN": -12.1, "r²SCAN+rVV10": -12.2, "PBEsol": -12.3, "RPBE": -11.8}}, "activation energy at 400 °C, eV": {"r²SCAN": 1.33, "r²SCAN+rVV10": 1.35, "PBEsol": 1.36, "RPBE": 1.26}, "log₁₀ D₀ at 400 °C, with D₀ in m²/s": {"r²SCAN": -5.9, "r²SCAN+rVV10": -5.9, "PBEsol": -5.9, "RPBE": -5.9}}, "r²SCAN's diffusivity of deuterium over that of H": {"100 °C": 1.33, "400 °C": 0.94, "800 °C": 0.8}, "log₁₀ of the permeability in the fastest direction, in atoms m⁻¹ s⁻¹": {"under H₂": {"100 °C": {"r²SCAN": 9.9, "r²SCAN+rVV10": 10.3, "PBEsol": 11.9, "RPBE": 8.3}, "400 °C": {"r²SCAN": 13.8, "r²SCAN+rVV10": 14.1, "PBEsol": 15.0, "RPBE": 13.0}, "800 °C": {"r²SCAN": 15.7, "r²SCAN+rVV10": 15.8, "PBEsol": 16.4, "RPBE": 15.1}}}}, "the lowest form, in r²SCAN": {"form": "The guest lies 2.01 Å from the nearest site, which is one of V.", "guest's nearest atoms' distances, Å": {"V": [2.01, 2.01, 2.01, 2.01, 2.01, 2.01], "N": [2.31, 2.31]}, "guest's Bader charge, e": -0.64, "guest's Bader volume, Å³": 4.6, "quanta of the guest's vibrations, meV": [91, 91, 160], "relaxation volume, Å³": 0.9, "strain energy of the fixed cell, eV": 0.0, "atoms around the guest (x y z from it, Å)": "V 0.82 -1.42 1.16; V 0.82 1.42 1.16; V 1.64 0.00 -1.16; V -1.64 0.00 1.16; V -0.82 -1.42 -1.16; V -0.82 1.42 -1.16; N 0.00 0.00 -2.31; N 0.00 0.00 2.31; N -2.44 -1.41 0.00; N -2.44 1.41 0.00; N 2.44 1.41 0.00; N 2.44 -1.41 0.00; N 0.00 2.82 0.00; N 0.00 -2.82 0.00; V -3.24 0.00 -1.16; V 3.24 0.00 1.16; V 1.62 2.80 -1.16; V 1.62 -2.80 -1.16; V -1.62 -2.80 1.16; V -1.62 2.80 1.16"}, "the highest saddle for travel within the (0 0 1) plane, in r²SCAN": {"on a hop in which": "the guest moves 1.58 Å", "form": "The guest lies 1.46 Å from the nearest site, which is one of V.", "guest's nearest atoms' distances, Å": {"V": [1.64, 1.66, 1.78]}, "guest's Bader charge, e": -0.59, "guest's Bader volume, Å³": 4.2, "quanta of the guest's vibrations across the path, meV": [179, 269], "relaxation volume, Å³": 2.3, "strain energy of the fixed cell, eV": 0.0, "atoms around the guest (x y z from it, Å)": "V -0.97 1.00 -0.86; V -0.09 -0.57 1.56; V 1.53 -0.51 -0.76; N 0.73 -1.97 0.36; N 0.73 0.90 -1.94; V -0.94 -1.92 -0.75; N -1.73 -0.52 -1.92; V -0.08 2.29 1.46; V 1.52 2.31 -0.76; N 0.72 0.89 2.63; V 2.35 0.88 1.47; N -1.74 2.32 0.36; V -2.55 0.86 1.45; V -0.11 -0.50 -3.07; N -1.74 -0.53 2.64; V 2.37 -1.94 1.46; V -3.35 -0.50 -0.75"}, "the highest saddle for travel in all three dimensions, in r²SCAN": {"on a hop in which": "the guest moves 2.6 Å", "form": "The guest lies 1.61 Å from the nearest site, which is one of V.", "guest's nearest atoms' distances, Å": {"V": [1.65, 1.65, 1.79, 2.03], "N": [1.97, 1.97, 2.1]}, "guest's Bader charge, e": -0.51, "guest's Bader volume, Å³": 3.6, "quanta of the guest's vibrations across the path, meV": [206, 255], "relaxation volume, Å³": 2.4, "strain energy of the fixed cell, eV": 0.0, "atoms around the guest (x y z from it, Å)": "V 1.62 -0.13 0.31; V -0.92 1.34 0.31; V -0.89 -1.53 0.25; N 0.78 -1.57 -0.90; N -1.75 -0.11 -0.90; V -0.08 -0.14 -2.02; N 0.77 1.33 1.43; V -0.07 -0.11 2.53; V 1.58 2.73 0.29; N 3.21 -0.11 -0.87; N -1.70 2.72 -0.87; V 1.54 -2.94 0.29; V -3.32 -0.13 0.29; V 2.40 1.30 -2.02; V -0.08 2.73 -2.02; N 0.75 1.30 -3.12; V 2.38 -1.50 -2.04; V -2.49 1.31 -2.04"}, "path": {"about": "These hops can be repeated without end, with any steps between forms that differ by under 0.35 Å, which are taken to have no barrier and aren't listed. Energies here are r²SCAN's with the quicker settings, which can be 0.1 eV or more off, over form A, which is the lowest. A form with no energy wasn't fully relaxed in DFT, and its shape may be a learned potential's. A is in none of these hops, so the barrier includes their forms' height over it, and reaching them from A may cost more.", "forms": {"A": {"energy, eV": 0.0, "form": "The guest lies 2.01 Å from the nearest site, which is one of V.", "guest's nearest atoms' distances, Å": {"V": [2.01, 2.01, 2.01, 2.01, 2.01, 2.01], "N": [2.31, 2.31]}}, "B": {"energy, eV": 0.05, "form": "The guest lies 1.96 Å from the nearest site, which is one of V.", "guest's nearest atoms' distances, Å": {"V": [1.97, 1.97, 1.97, 1.97, 1.97, 1.97], "N": [2.31, 2.31]}}, "C": {"energy, eV": null, "form": "The guest lies 1.48 Å from the nearest site, which is one of V.", "guest's nearest atoms' distances, Å": {"V": [1.66, 1.71, 1.87, 1.89], "N": [2.03]}}}, "hops": [{"from": "B", "to": "C", "in which": "the guest moves 1.58 Å", "top, eV": 0.69}, {"from": "C", "to": "B", "in which": "the guest moves 1.58 Å", "top, eV": 0.69}]}, "run_times": ["a perfect crystal, relaxed in r²SCAN in VASP, 3 runs (1 to 9 atoms): 64 to 2,169 s each on 32 vCPUs (AMD EPYC, Intel Xeon).", "a perfect crystal, relaxed in PBEsol in VASP, 2 runs (1 to 9 atoms): 40 to 711 s each on 32 vCPUs (AMD EPYC, Intel Xeon).", "a perfect crystal, relaxed in RPBE in VASP, 2 runs (1 to 9 atoms): 37 to 875 s each on 32 vCPUs (AMD EPYC, Intel Xeon).", "a perfect crystal, relaxed in r²SCAN+rVV10 in VASP, 2 runs (1 to 9 atoms): 111 to 1,196 s each on 32 vCPUs (AMD EPYC).", "a reference gas, relaxed in r²SCAN in VASP, with its vibrations, 2 runs (2 atoms): 197 to 351 s each on 16 vCPUs (AMD EPYC).", "a reference gas, relaxed in PBEsol in VASP, with its vibrations, 2 runs (2 atoms): 131 to 195 s each on 16 vCPUs (AMD EPYC).", "a reference gas, relaxed in RPBE in VASP, with its vibrations, 2 runs (2 atoms): 90 to 185 s each on 16 vCPUs (AMD EPYC).", "a reference gas, relaxed in r²SCAN+rVV10 in VASP, with its vibrations, 2 runs (2 atoms): 550 to 1,448 s each on 16 vCPUs (AMD EPYC).", "single points in r²SCAN and r²SCAN+rVV10 in VASP, with Bader charges by critic2, and r²SCAN's levels on the fine mesh, 5 runs (108 to 109 atoms): 2,758 to 8,834 s each on 32 vCPUs (AMD EPYC).", "a PBEsol single point in VASP, on the coarse mesh, 5 runs (108 to 109 atoms): 521 to 1,028 s each on 16 vCPUs (AMD EPYC).", "a RPBE single point in VASP, on the coarse mesh, 5 runs (108 to 109 atoms): 856 to 1,101 s each on 16 vCPUs (AMD EPYC, Intel Xeon).", "a search for forms and paths with the learned potential PET-MAD-S 1.6, which only proposes structures (109 atoms): 614 s on 8 vCPUs (AMD EPYC).", "a search for forms and paths with the learned potential PET-OMat-S 1.0, which only proposes structures (109 atoms): 400 s on 8 vCPUs (Intel Xeon).", "the choice of the next runs, with any further paths from the learned potential PET-MAD-S 1.6, 4 runs: 1 to 3 s each on 4 vCPUs (AMD EPYC, Intel Xeon).", "a r²SCAN single point in VASP, to screen a proposed structure, 10 runs (109 atoms): 613 to 1,274 s each on 16 vCPUs (AMD EPYC, Intel Xeon).", "a r²SCAN relaxation in VASP, with the guest's force constants, 2 runs (109 atoms): 1,898 to 2,299 s each on 32 vCPUs (AMD EPYC).", "a r²SCAN search for a saddle in VASP, with the guest's force constants and a descent to its ends, 2 runs (109 atoms): 3,934 to 4,458 s each on 32 vCPUs (Intel Xeon).", "PBEsol single points in VASP, with and without spin, 2 runs (109 atoms): 1,733 to 2,123 s each on 16 vCPUs (AMD EPYC)."]}